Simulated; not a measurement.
{"material": "amorphous Sn₇₇Zn₂₃ oxide", "family": "amorphous oxide semiconductors", "design": {"base": "Sn", "second": "Zn", "second_percent": 23, "third": null, "third_percent": 0, "fourth": null, "fourth_percent": 0}, "nominal_atomic_percent": {"O": 63.9, "Sn": 27.8, "Zn": 8.3}, "method": "One cell of this glass, which learned potentials quenched from the melt and DFT then relaxed. One cell's values scatter about the glass's. Springs kept the hot anions from pairing. So fast a quench leaves more disorder than a real glass has, and the composition may really crystallise or unmix. VASP then calculated the cells in r²SCAN+rVV10 at one k-point, without spin. A cell counts as relaxed if no force is over 0.15 eV/Å. A learned potential proposes how the ions follow a strain or a field, and directions in which it slides are pinned. That can leave one cell's modulus a fifth too high. The moduli are Voigt's averages, an upper bound. Neighbours are counted within 1.32 times the cation's usual distance to its three nearest anions, and their means are over the cations. The mean bond length averages each kind of bond's median. The formation energy is from the elements' crystals and molecules, whose runs had their own cutoff and k-meshes, with no correction. The electrons' responses are plain r²SCAN's. ε∞ is from our DFT code, by perturbation theory on a 3×3×3 mesh, with the cells as VASP had relaxed them. The ions' part of κ is VASP's, with Born charges from a finite field at one k-point. The spectrum is VASP's, of independent electrons on a 3×3×3 mesh, with the empty bands raised by HSE06's shift. Tauc's line is fitted where α is 30,000 to 200,000 per cm, and no gap is given where it ends well below the cells' lowest transitions. The index is at 633 nm, from our DFT code's ε∞, with that spectrum's dispersion.", "check_against_measurements": {"summary": "Against measurements on dense films and bulk glasses of oxides and oxynitrides, this method's mean error, and its root-mean-square error in a change, were: density 1% low and 5% (45 cases); Young's modulus 18% low and 21% (29 cases); index 1% high and 3% (34 cases); dielectric constant κ 3% low and 37% (76 cases); Tauc gap 13% low and 23% (31 cases, and 1 with no value). Over amorphous materials of all sorts, they were 1% high and 2% for 50 bond lengths, and 1% high and 13% for 53 coordination numbers. No formation energy or thermal conductivity was compared. Those cases had ε∞ from VASP's finite field at one k-point, so the index and κ with our DFT code's ε∞ haven't been compared with measurements.", "properties": {"density": {"bar": "met", "least_change_taken_as_resolved": "12%"}, "Young's modulus": {"bar": "missed, with an error in a change of 21% (23% among films), against a bar of 11% and 64% for predicting no change", "least_change_taken_as_resolved": "26%"}, "refractive index": {"bar": "missed, with an error in a change of 4.1% among films, against a bar of 3.5% and 19% for predicting no change", "least_change_taken_as_resolved": "7%"}, "dielectric constant κ": {"bar": "missed, with an error in a change of 37% (45% among films), against a bar of 15% and 90% for predicting no change", "least_change_taken_as_resolved": "57%"}, "mean bond length": {"bar": "missed, with an error in a change of 2.7% among films, against a bar of 2% and 22% for predicting no change", "least_change_taken_as_resolved": "4%"}, "mean coordination number": {"bar": "missed, with an error in a change of 13% (15% among films), against a bar of 10% and 69% for predicting no change", "least_change_taken_as_resolved": "17%"}}}, "atoms_in_the_cell": {"O": 64, "Sn": 28, "Zn": 8}, "density_g_per_cm3": 6.223, "youngs_modulus_gpa": 112.746, "mean_coordination": 5.444, "mean_bond_length_angstrom": 2.045, "formation_energy_ev_per_atom": -1.702, "static_dielectric_constant": 12.793, "refractive_index": 2.084, "bulk_modulus_gpa": 98.106, "shear_modulus_gpa": 43.083, "electronic_dielectric_constant": 4.136, "hse06_gap_between_levels_at_gamma_ev": 2.394, "failures": [], "structure_from_the_learned_potential": {"cubic_cell_side_angstrom": 10.934, "positions_angstrom": {"O": [[6.737, 4.635, 3.419], [5.574, 10.698, 0.814], [3.794, 8.546, 0.374], [5.288, 3.347, 7.966], [3.996, 0.692, 7.185], [0.089, 5.446, 0.422], [2.353, 2.619, 6.854], [3.49, 5.329, 9.906], [7.525, 0.894, 4.408], [6.459, 6.537, 1.563], [4.137, 5.33, 3.126], [10.621, 9.708, 9.681], [10.096, 4.225, 3.536], [0.068, 2.085, 2.573], [6.6, 4.858, 10.358], [6.027, 7.98, 10.047], [5.901, 5.922, 8.06], [3.965, 7.44, 4.82], [10.635, 10.519, 3.585], [8.044, 10.59, 9.865], [6.742, 0.803, 7.078], [4.846, 3.713, 1.056], [3.137, 1.445, 2.103], [0.187, 7.234, 7.841], [0.806, 4.684, 8.964], [9.779, 8.25, 5.487], [7.466, 3.325, 5.697], [3.647, 8.142, 7.73], [1.69, 10.631, 0.88], [7.841, 8.846, 1.428], [2.054, 4.089, 3.962], [1.477, 7.375, 10.386], [10.694, 8.719, 1.472], [1.741, 1.417, 4.488], [4.569, 2.752, 4.256], [0.318, 4.495, 6.11], [9.078, 5.246, 8.976], [9.604, 2.884, 0.064], [8.676, 5.046, 1.447], [2.186, 6.825, 2.064], [0.618, 1.751, 9.296], [6.117, 6.245, 5.587], [1.144, 0.004, 7.258], [8.751, 5.802, 5.978], [1.126, 7.195, 4.886], [7.982, 7.877, 7.932], [3.028, 10.581, 9.6], [9.925, 1.822, 5.065], [7.155, 2.423, 1.934], [9.322, 2.075, 8.016], [5.159, 8.458, 2.879], [10.107, 6.858, 3.13], [8.973, 7.374, 10.58], [6.639, 9.147, 6.14], [7.559, 7.388, 3.778], [9.03, 10.601, 7.048], [1.914, 3.877, 1.32], [1.934, 9.315, 3.155], [8.884, 0.356, 1.35], [6.4, 2.124, 10.044], [5.618, 10.281, 8.845], [4.34, 10.86, 4.603], [3.75, 2.077, 9.698], [3.111, 5.444, 6.236]], "Sn": [[10.654, 6.433, 6.146], [3.475, 1.55, 5.445], [10.215, 3.403, 9.214], [4.838, 3.894, 9.897], [7.377, 6.502, 9.373], [1.361, 0.482, 2.698], [7.396, 9.844, 8.003], [1.785, 8.635, 1.063], [10.473, 3.851, 1.572], [0.438, 3.066, 4.624], [4.173, 8.978, 9.371], [7.181, 0.958, 0.505], [9.356, 9.626, 0.242], [10.651, 6.515, 9.594], [5.701, 6.562, 3.555], [10.897, 8.569, 3.743], [6.792, 4.36, 1.392], [8.391, 1.591, 6.242], [8.577, 7.007, 1.923], [10.475, 0.204, 8.341], [7.855, 7.599, 5.767], [2.58, 6.036, 4.197], [4.517, 6.738, 6.743], [5.406, 1.366, 8.455], [2.335, 1.157, 8.36], [2.13, 5.622, 0.387], [5.822, 8.659, 1.041], [3.479, 3.371, 2.571]], "Zn": [[6.159, 10.615, 5.009], [9.223, 0.881, 3.255], [3.698, 9.194, 3.978], [6.503, 4.45, 6.879], [6.496, 2.581, 3.912], [1.908, 4.434, 7.368], [8.443, 4.628, 4.432], [3.519, 0.591, 0.375]]}}, "structure_relaxed_by_dft": {"cubic_cell_side_angstrom": 10.913, "positions_angstrom": {"O": [[6.721, 4.628, 3.414], [5.576, 10.685, 0.809], [3.789, 8.54, 0.387], [5.287, 3.342, 7.925], [3.978, 0.691, 7.17], [0.084, 5.454, 0.446], [2.325, 2.62, 6.834], [3.497, 5.332, 9.878], [7.518, 0.877, 4.392], [6.442, 6.528, 1.545], [4.132, 5.318, 3.116], [10.609, 9.665, 9.66], [10.088, 4.209, 3.542], [0.053, 2.07, 2.546], [6.608, 4.84, 10.329], [6.021, 7.97, 10.025], [5.873, 5.917, 8.056], [3.951, 7.431, 4.818], [10.601, 10.488, 3.573], [8.039, 10.566, 9.834], [6.714, 0.787, 7.036], [4.838, 3.716, 1.041], [3.134, 1.435, 2.098], [0.203, 7.232, 7.839], [0.816, 4.675, 8.978], [9.752, 8.244, 5.48], [7.459, 3.309, 5.678], [3.625, 8.127, 7.718], [1.658, 10.61, 0.868], [7.833, 8.837, 1.433], [2.043, 4.08, 3.939], [1.491, 7.369, 10.36], [10.67, 8.679, 1.468], [1.733, 1.414, 4.475], [4.56, 2.751, 4.249], [0.315, 4.494, 6.124], [9.066, 5.24, 8.95], [9.56, 2.891, 0.059], [8.664, 5.031, 1.46], [2.188, 6.8, 2.062], [0.604, 1.748, 9.29], [6.102, 6.221, 5.577], [1.138, 0.004, 7.241], [8.727, 5.785, 5.981], [1.121, 7.177, 4.882], [7.976, 7.853, 7.918], [3.01, 10.559, 9.58], [9.924, 1.802, 5.072], [7.138, 2.416, 1.927], [9.286, 2.075, 7.997], [5.156, 8.447, 2.886], [10.098, 6.832, 3.133], [8.952, 7.366, 10.565], [6.597, 9.106, 6.141], [7.552, 7.37, 3.765], [9.007, 10.57, 7.032], [1.915, 3.855, 1.296], [1.932, 9.294, 3.147], [8.883, 0.36, 1.335], [6.408, 2.122, 10.001], [5.603, 10.262, 8.827], [4.323, 10.849, 4.592], [3.746, 2.084, 9.676], [3.106, 5.424, 6.222]], "Sn": [[10.63, 6.431, 6.151], [3.462, 1.556, 5.435], [10.183, 3.403, 9.189], [4.844, 3.896, 9.856], [7.363, 6.489, 9.356], [1.349, 0.483, 2.685], [7.377, 9.811, 7.991], [1.788, 8.616, 1.066], [10.454, 3.836, 1.571], [0.442, 3.064, 4.648], [4.159, 8.961, 9.358], [7.182, 0.966, 0.492], [9.346, 9.605, 0.245], [10.633, 6.513, 9.585], [5.694, 6.545, 3.544], [10.879, 8.545, 3.74], [6.783, 4.354, 1.388], [8.375, 1.578, 6.225], [8.574, 6.995, 1.917], [10.448, 0.192, 8.331], [7.836, 7.58, 5.751], [2.572, 6.024, 4.181], [4.5, 6.73, 6.729], [5.395, 1.364, 8.425], [2.323, 1.16, 8.349], [2.128, 5.606, 0.375], [5.815, 8.644, 1.045], [3.476, 3.362, 2.556]], "Zn": [[6.136, 10.602, 5.032], [9.197, 0.88, 3.248], [3.69, 9.181, 3.98], [6.496, 4.461, 6.837], [6.484, 2.571, 3.908], [1.918, 4.44, 7.382], [8.433, 4.618, 4.422], [3.513, 0.596, 0.369]]}}, "run_times": ["melt and quench on the learned potential PET-MAD-S 1.6, 2 runs (100 atoms): 2,431 to 2,983 s each on 16 vCPUs (Intel Xeon).", "r²SCAN response to a field in our DFT code, 4 runs (100 to 102 atoms): 27 to 34 s each on one H100."]}